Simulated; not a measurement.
{"formula": "Ti5TaZn4", "space_group": "P4/mmm", "property": "magnetic ground state among collinear orders", "method": {"name": "r²SCAN", "program": "dft", "known_error": "On metals with no moment on V to Ni or in an f shell in our tests, it told rightly whether a magnet has a net moment or is an antiferromagnet in 4 of 7, gave moments to 7 of 18 that have no magnetic order, and made weak magnets' moments several times too large. Its competing phases and elements may have used any of our builds. Put on one zero, their energies agreed within 0.13 meV per atom in nine of ten, but about one magnetic run in fifty ended in another state."}, "notes": ["The moments are spins alone, and a site's is that within a sphere whose radius is about 0.4 of its atom's shortest bond.", "A label such as Ti1 counts that element's sites, in the structure's order.", "The values with spin–orbit coupling rest on a further run, with no atom moved and the spins started along c. All the others leave it out.", "r²SCAN can give a metal moments that are too large, or that the real one lacks, and can choose the wrong order."], "caution": "Some of these results are doubtful; see the notes after them.", "values": {"magnetic_order": "antiferromagnetic", "kind_of_order_is_decided_in_this_method": true, "net_moment_μB_per_formula_unit": 0.0, "site_moments_μB": {"Ti1": [0.46, -0.46], "Ti2": [0.59, -0.59], "Ti3": [0.8, -0.8]}, "with_spin_orbit": {"sizes_of_spin_moments_μB": {"Ti": {"from": 0.46, "to": 0.78}}}, "without_it_on_the_same_k_points": {"sizes_of_spin_moments_μB": {"Ti": {"from": 0.47, "to": 0.8}}}, "list_of_orders": [{"order": "the ground state's order (spins opposed in none of the Ti1–Ti2 pairs at 3.02 Å, all of the Ti1–Ti1 pairs at 3.21 Å and all of the Ti3–Ti3 pairs at 3.30 Å)", "energy_meV_per_magnetic_atom": -18.8}, {"order": "spins opposed in none of the Ti1–Ti2 pairs at 3.02 Å, all of the Ti1–Ti1 pairs at 3.21 Å and none of the Ti3–Ti3 pairs at 3.30 Å (0.4 μB on Ti)", "energy_meV_per_magnetic_atom": -7.1}, {"order": "parallel spins (0.5 μB on only 1/5 of the Ti)", "energy_meV_per_magnetic_atom": -0.2}, {"order": "spins opposed in all of the Ti1–Ti2 pairs at 3.02 Å and none of the Ti1–Ti1 pairs at 3.21 Å (0.4 μB on only 3/5 of the Ti)", "energy_meV_per_magnetic_atom": 0}]}, "structure": {"cell": {"a": 3.207, "c": 15.46}, "sites": [["Ti", "1a", 0, 0, 0], ["Ti", "2g", 0, 0, 0.1953], ["Ti", "2g", 0, 0, 0.3932], ["Ta", "1d", 0.5, 0.5, 0.5], ["Zn", "2h", 0.5, 0.5, 0.097], ["Zn", "2h", 0.5, 0.5, 0.2945]], "relaxed_in": "r²SCAN", "starting_structure": "a calculated one from the Alexandria database"}, "ground_state": {"method": "r²SCAN", "program": "dft", "energy_above_hull_meV_per_atom": 41}, "notes_on_the_results": {"notes": ["By their coarse meshes of k-points, the list's energies can be several meV off.", "Spins are parallel out to 3.06 Å, and opposed in all of the Ti1–Ti1 pairs at 3.21 Å and in all of the Ti2–Ti2 pairs at 3.21 Å.", "This is the lowest state found from 25 collinear starts. The list's distances and energies, per Ti, are from rougher runs with fewer k-points, on one structure close to the final one. With the two compared states relaxed and with the full k-points, this state lies 8.4 meV per Ti below the state without moments. The list leaves out further states, from +0.5 up."]}}